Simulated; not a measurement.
{"formula": "YFe2B2", "space_group": "P-1", "property": "altermagnetism and spin splitting", "method": {"name": "r²SCAN", "program": "dft", "known_error": "Its classing of a given order agreed with a second analysis for all 137 antiferromagnets in our tests, so it is as sure as the calculated order and structure."}, "notes": ["In the calculated order, spins are parallel out to 2.48 Å, and opposed in all of the Fe1–Fe1 pairs at 2.68 Å and in none of the Fe1–Fe2 pairs at 2.82 Å. An element's sites are numbered as they come in the structure. The real crystal's pattern can be another.", "The remaining notes are on the crystal's structure and ground state.", "r²SCAN puts the magnetic metals Cr, Fe and Co too low in energy beside many of their compounds, so one that has been made can seem unstable, most of all where that element is among its competing phases.", "r²SCAN can give a metal moments that are too large, or that the real one lacks, and can choose the wrong order."], "caution": "The crystal's structure or ground state is in some doubt; see the notes after the results.", "values": {"is_altermagnet": false, "largest_spin_moment_within_a_sphere_μB": 2.22, "best_other_order_less_best_altermagnet_meV_per_magnetic_atom": -241}, "structure": {"cell": {"a": 4.833, "b": 5.19, "c": 5.886, "alpha": 101.65, "beta": 104.94, "gamma": 112.27}, "sites": [["Y", "2i", 0.1572, 0.4256, 0.2711], ["Fe", "2i", 0.1551, 0.1665, 0.7414], ["Fe", "2i", 0.4261, 0.0041, 0.1722], ["B", "2i", 0.3204, 0.0116, 0.4873], ["B", "2i", 0.4246, 0.616, 0.9451]], "relaxed_in": "r²SCAN", "starting_structure": "a guess, made by putting other elements into another crystal's structure, and relaxing or resizing it with learned potentials"}, "ground_state": {"method": "r²SCAN", "program": "dft", "energy_above_hull_meV_per_atom": 61, "magnetic_order": "antiferromagnetic"}, "notes_on_the_results": {"notes": ["It isn't an altermagnet, since a translation takes one spin's atoms to the other's, which makes the two spins' bands the same at every k-point. Of the orders that were searched, the best altermagnet lies 241 meV per Fe higher. That compares the best order of each sort on the structure and k-points of the search's rougher runs, and so leaves out what each gains by relaxing.", "The remaining notes are on the crystal's structure and ground state.", "The crystal's relaxation began in space group C2/c with 10 atoms in the primitive cell, and didn't keep that symmetry.", "Another structure of this formula, a measured one (COD 1510693) in space group I4/mmm, lies 13 meV per atom below the crystal.", "Against the structure on which the magnetic orders were first compared, the lowest one's relaxation strains the crystal by up to 5.8% and shifts atoms by up to 0.33 Å."]}}